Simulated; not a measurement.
{"formula": "Ti2VIr3", "space_group": "Pmmm", "property": "magnetic ground state among collinear orders", "method": {"name": "r²SCAN", "program": "dft", "known_error": "On metals of V to Ni other than oxides and halides in our tests, it told rightly whether a magnet has a net moment or is an antiferromagnet in 82 of 96, made strong magnets' net moments 14% too large on average, and gave moments to 13 of 22 that have no magnetic order. Its competing phases and elements may have used any of our builds. Put on one zero, their energies agreed within 0.13 meV per atom in nine of ten, but about one magnetic run in fifty ended in another state."}, "notes": ["The moments are spins alone, and a site's is that within a sphere whose radius is about 0.4 of its atom's shortest bond.", "A label such as Ir2 counts that element's sites, in the structure's order.", "The values with spin–orbit coupling rest on a further run, with no atom moved and the spins started along c. All the others leave it out.", "Moments that are too large can reverse the polarisation's sign, as they do in iron.", "In our tests r²SCAN made most magnetic metals' net moments too large, a few by over half. A weak moment can be several times too large, and even a large one may not be real."], "caution": "Some of these results are doubtful; see the notes after them.", "values": {"magnetic_order": "ferromagnetic", "kind_of_order_is_decided_in_this_method": false, "net_moment_μB_per_formula_unit": 0.79, "magnetisation_T": 0.11, "site_moments_μB": {"Ti": -0.09, "V": 0.88, "Ir2": 0.09}, "spin_polarisation_at_fermi_level_percent": -2, "with_spin_orbit": {"sizes_of_spin_moments_μB": {"V": 0.91}, "net_spin_moment_μB_per_formula_unit": 0.9}, "without_it_on_the_same_k_points": {"sizes_of_spin_moments_μB": {"V": 0.93}, "net_spin_moment_μB_per_formula_unit": 0.94}, "list_of_orders_from_another_structure_or_filling": [{"order": "spins opposed in none of the V–V pairs at 2.87 Å and all at 10.60 Å", "energy_meV_per_magnetic_atom": -4.2}, {"order": "spins opposed in 1/4 of the V–V pairs at 2.87 Å and all at 10.60 Å", "energy_meV_per_magnetic_atom": -3.2}, {"order": "spins opposed in none of the V–V pairs at 2.87 Å and half at 10.60 Å", "energy_meV_per_magnetic_atom": -0.8}, {"order": "parallel spins", "energy_meV_per_magnetic_atom": 0}]}, "structure": {"cell": {"a": 2.875, "b": 5.772, "c": 10.493}, "sites": [["Ti", "4u", 0, 0.243, 0.3314], ["V", "2m", 0, 0.2735, 0], ["Ir", "1d", 0.5, 0, 0.5], ["Ir", "1h", 0.5, 0.5, 0.5], ["Ir", "2s", 0.5, 0, 0.1475], ["Ir", "2t", 0.5, 0.5, 0.1712]], "relaxed_in": "r²SCAN", "starting_structure": "a calculated one from the Alexandria database"}, "ground_state": {"method": "r²SCAN", "program": "dft", "energy_above_hull_meV_per_atom": 70}, "notes_on_the_results": {"notes": ["By their coarse meshes of k-points, the list's energies can be several meV off.", "The runs in the list of orders had another structure, spin state or filling of the orbitals than the ground state, so their energies don't measure the coupling of its spins.", "The polarisation is averaged over about 0.1 eV, and is negative since it favours the minority spin.", "The crystal's relaxation began in space group P4/mmm with 6 atoms in the primitive cell, and didn't keep that symmetry.", "The magnetic order is undecided, since an order that lay near or below parallel spins in rougher runs has no final run on this structure. The values are for the lowest that has one.", "This is the lowest state found from 11 collinear starts. The list's distances and energies, per V, are from rougher runs with fewer k-points, on the structure to which parallel spins first relaxed. With the two compared states relaxed and with the full k-points, the best other state (spins opposed in 1/4 of the pairs at 2.87 Å and all at 10.60 Å) lies 6.4 meV per V higher. The list leaves out further states, from +7.5 up.", "Parallel spins gain 20 meV per V by a distortion that changes the crystal's symmetry, to which an opposed order led.", "Another order, which lay 4.2 meV per V below parallel spins in the rougher runs, has no final run on this state's structure. So their lead may be smaller."]}}